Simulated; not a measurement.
{"film": "amorphous In–Zn oxide (In:Zn = 1:3)", "defect": "one H in an oxygen vacancy", "method": "Plane-wave PAW DFT in VASP 6.6.1, with the potentials In_d, Ga_d_GW, Zn, O and H, at 450 eV, in a periodic amorphous cell of about 72 metal atoms, made self-consistent at the one k-point (¼, ¼, ¼). Each run begins with a rough one in PBEsol, which in a charged cell gives a BRMIX warning, as it starts from neutral atoms. Every run is a single point at a structure that r²SCAN relaxed in our DFT code, in a cell that a learned potential had quenched. A defect's structure is a minimum from a search about one site. It needn't be the lowest there, nor its charge the stable one. The cell has one defect for about 100 O, and a uniform background cancels any charge. Its O are matched to the perfect film's by the least movement, which also names any vacant site, and a distance from the defect is from the nearest of that site and its H. r²SCAN and LAK are meta-GGAs, and HSE06 is a screened hybrid. A quadrupole coupling, as NMR sees it, is C_Q = eQV_zz/h, where V_zz is the largest principal value in size of the electric field gradient at the nucleus, with the atoms at rest and no spin. η is that tensor's asymmetry, from 0 to 1, and near 1 the sign of C_Q means little. Q is 2.85783 for ²H, −25.58 for ¹⁷O, 772 for ¹¹⁵In, 107 for ⁷¹Ga and 122 for ⁶⁷Zn, in mb (Pyykkö, Mol. Phys. 116, 1328, 2018), the last good to 8%. The cores are frozen, so their polarisation is left out. The atoms described are any H, any hydroxyl's O, the nearest metal to any H on metal and, where electrons are trapped, the nearby metal or pair of metals whose spheres gain most s electrons in r²SCAN. Beside an H, those must also match the metals that hold the electrons in our DFT code. If that leaves no O or no metal, the most changed one is added, which is that within 4 Å whose 1s level the defect moves most, up or down. In, Ga and Zn count as bonded to O within 2.65, 2.35 and 2.5 Å, and to H within 2.45, 2.2 and 2.25, and H to O within 1.3.", "film's_making": "The film is modelled by 7 cubic, periodic and stoichiometric cells of 153 atoms, with no surface and no hydrogen of their own. A learned potential cooled each from a melt, at 30 K/ps from 1,900 to 700 K, at no pressure. Most compositions were cooled more slowly, but those like this one then tend to crystallise. 3 more of this film's cells were dropped for beginning to crystallise. r²SCAN relaxed the cells to zero pressure, though a cube keeps a shear stress of about 1 GPa, and aged them: it put a vacancy (neutral, and +2) or a proton at each O, or a hydride beside each metal atom, relaxed, undid that and relaxed again, and kept any form that was over 0.04 eV lower with no O–O or metal–metal bond. A wider search can still find lower ones. A sputtered or ALD film isn't made so, and its structure may differ.", "known_errors": "Against PySCF's r²SCAN with all electrons in 11 small molecules, the gradients at In, Ga and Zn were on average 10 to 12% too small with the usual potentials, and 2 to 4% with semicore ones, which free the next s and p shells. With either they were about 4% too small at O, and 3% too large at H. In four cells of amorphous InGaZnO₄, semicore potentials raised In's by 10%, Ga's by 9% and Zn's by 4%. No value here is corrected for that. In five defects' cells with the usual potentials, a cutoff of 600 eV or four k-points moved an element's in r²SCAN by under 1% on average. No larger cell was tried, and no second code has repeated a film.", "lab_check": "Against seven measured couplings of Zn, Ga and O in crystalline oxides and hydroxides, r²SCAN's median miss was 20%, which misses our bar of 15%, LAK's 20% and HSE06's 18%. r²SCAN's were 20 to 26% too small at three Ga, 43% at the one Zn, and up to 17% too large at three O. With semicore potentials, which we tried afterwards, its median miss was 18%. We found none at In or H, or in a film.", "series": "Quadrupole couplings: single H atoms in oxygen vacancies in amorphous In–Zn oxide (In:Zn = 1:3)", "cell": {"name": "cell 2, site 113", "atoms_with_no_defect": "In18 Zn54 O81", "side_Å": 12.27, "film's_density_g/cm³": 6.03}, "charge": "−1", "hydrogen_is": "H on metal", "metals_about_the_vacant_site_in_the_perfect_film": "In2Zn2", "atoms_within_4_Å_of_the_defect_or_described_below,_by_their_numbers_in_this_cell,_xyz_in_Å": "the vacant site: -0.45 0.78 -0.70; H 152: 0.00 0.00 0.00; O 105: -1.62 1.81 -0.91; Zn 47: 0.20 -0.71 -1.46; In 11: -1.31 0.79 1.12; In 12: 0.62 2.78 -0.55; Zn 29: -2.18 0.63 -2.34; Zn 27: 2.33 -0.56 0.38; O 100: -0.26 0.12 -3.19; O 73: 2.15 1.44 0.53; O 81: 1.39 -2.06 1.01; O 123: -0.42 -2.51 -1.04; O 85: 0.21 0.60 2.70; O 151: -0.53 2.82 1.20; O 118: 2.16 -0.30 -1.78; O 124: -2.68 -0.89 0.63; Zn 70: -1.72 -2.53 0.54; O 122: 2.09 2.55 -2.14; Zn 51: -2.30 3.64 -1.14; O 72: -0.46 4.04 -1.91; O 96: -2.60 -1.22 -2.70; In 2: 1.73 1.06 -3.62; Zn 35: 3.28 1.37 -1.05; Zn 23: 2.17 0.90 2.96; Zn 49: -4.15 -0.18 -0.57; In 7: 1.32 -3.62 -0.39; O 77: -2.90 1.02 2.50; Zn 22: -4.59 1.93 -1.64", "about_this_form": ["A wider search in r²SCAN has since found a lower form at this site and charge.", "In r²SCAN this form's highest filled level lies over the conduction edge or within 0.3 eV of it, so in a larger cell the band may take its electrons.", "Its H is bonded as at charge +1, and metals nearby trap the two further electrons. Except in Ga-rich films with no In, such forms nearly always lie over their site's form at +1 in HSE06, even with the Fermi level at the conduction edge."], "nuclei": [{"nucleus": "²H of atom 152", "is": "an H on metal", "neighbours_(and_how_many_O_each_metal_has)": "Zn at 1.64 Å (3 O), In at 1.89 Å (5 O); nearest O at 2.59 and 2.64 Å", "C_Q_MHz": {"r²SCAN": 0.076, "LAK": 0.078, "HSE06": 0.078}, "η": {"r²SCAN": 0.18, "LAK": 0.18, "HSE06": 0.18}}, {"nucleus": "¹⁷O of atom 105", "is": "the most changed O within 4 Å", "neighbours_(and_how_many_O_each_metal_has)": "Zn at 1.94 Å (4 O), Zn at 1.97 Å (4 O), In at 2.29 Å (5 O), In at 2.47 Å (6 O)", "from_the_defect_Å": 1.57, "in_the_perfect_film": "Zn at 1.94 Å (4 O), Zn at 2.02 Å (5 O), Zn at 2.03 Å (4 O), Zn at 2.07 Å (4 O)", "moved_from_there_Å": 1.49, "in_the_perfect_film_in_r²SCAN": {"C_Q_MHz": -3.55, "η": 0.28}, "C_Q_MHz": {"r²SCAN": 1.77, "LAK": 1.65, "HSE06": 1.87}, "η": {"r²SCAN": 0.64, "LAK": 0.74, "HSE06": 0.6}}, {"nucleus": "⁶⁷Zn of atom 47", "is": "the nearest metal to an H on metal", "neighbours": "O at 1.95, 1.97 and 2.03 Å; H at 1.64 Å; nearest metal Zn at 2.82 Å", "from_the_defect_Å": 1.64, "in_the_perfect_film": "O at 1.93, 1.94, 1.99 and 2.05 Å; nearest metal Zn at 2.70 Å", "moved_from_there_Å": 0.16, "in_the_perfect_film_in_r²SCAN": {"C_Q_MHz": 18.4, "η": 0.76}, "C_Q_MHz": {"r²SCAN": 18.0, "LAK": 18.5, "HSE06": 18.4}, "η": {"r²SCAN": 0.64, "LAK": 0.61, "HSE06": 0.65}}, {"nucleus": "⁶⁷Zn of atom 22", "is": "a metal with a share of the trapped electrons", "neighbours": "O at 1.94 and 2.10 Å; nearest metal Zn at 2.40 Å", "from_the_defect_Å": 4.4, "in_the_perfect_film": "O at 1.90, 1.94, 2.01 and 2.10 Å; nearest metal Zn at 2.62 Å", "moved_from_there_Å": 1.03, "s_electrons_gained_in_r²SCAN": 0.14, "in_the_perfect_film_in_r²SCAN": {"C_Q_MHz": -27.3, "η": 0.35}, "C_Q_MHz": {"r²SCAN": 34.1, "LAK": 35.2, "HSE06": 35.1}, "η": {"r²SCAN": 0.85, "LAK": 0.86, "HSE06": 0.89}}, {"nucleus": "⁶⁷Zn of atom 49", "is": "a metal with a share of the trapped electrons", "neighbours": "O at 1.94, 2.03 and 2.13 Å; nearest metal Zn at 2.40 Å", "from_the_defect_Å": 3.83, "in_the_perfect_film": "O at 1.92, 2.04, 2.07 and 2.07 Å; nearest metal Zn at 2.89 Å", "moved_from_there_Å": 0.09, "s_electrons_gained_in_r²SCAN": 0.1, "in_the_perfect_film_in_r²SCAN": {"C_Q_MHz": -18.5, "η": 0.34}, "C_Q_MHz": {"r²SCAN": 16.2, "LAK": 17.2, "HSE06": 17.4}, "η": {"r²SCAN": 0.41, "LAK": 0.33, "HSE06": 0.32}}], "other_atoms_within_4_Å": {"columns": "the atom (and its neighbours), its distance from the defect in Å, C_Q in MHz in the perfect film in r²SCAN, the same here in r²SCAN, LAK and HSE06, and η here in r²SCAN", "rows": ["In 11 (5 O and 1 H, was 5 O) 1.89 262 153 151 158 0.68", "In 12 (6 O) 2.28 -114 211 209 223 0.81", "Zn 29 (4 O, was 5 O) 2.39 -14.3 -25.4 -25.8 -26.4 0.44", "Zn 27 (4 O) 2.43 28.6 27.1 27.7 27.7 0.83", "O 100 (InZn4) 2.58 0.67 -1.88 -1.82 -1.90 0.69", "O 73 (InZn4) 2.64 3.36 -3.02 -2.92 -3.14 0.80", "O 81 (InZn2) 2.68 3.51 4.38 4.14 4.54 0.20", "O 123 (In2Zn2) 2.75 -1.58 1.27 1.13 1.36 0.71", "O 85 (InZn3) 2.77 3.33 3.80 3.61 3.91 0.43", "O 151 (In2Zn2, was In2Zn3) 2.79 -1.51 -2.10 -1.96 -2.19 0.82", "O 118 (InZn4) 2.82 2.25 1.74 1.67 1.80 0.85", "O 124 (In2Zn2) 2.89 2.54 2.28 2.21 2.28 0.80", "Zn 70 (4 O) 3.10 18.1 17.3 17.8 17.8 0.73", "O 122 (In3Zn) 3.41 -1.40 1.45 1.31 1.61 0.97", "Zn 51 (4 O) 3.44 13.7 -16.7 -17.1 -17.6 0.38", "O 72 (In2Zn2) 3.48 2.55 -3.48 -3.34 -3.66 0.81", "O 96 (In2Zn) 3.55 4.49 4.77 4.49 5.00 0.70", "In 2 (6 O) 3.65 135 112 111 117 0.81", "Zn 35 (4 O) 3.71 -26.3 -27.9 -28.3 -29.5 0.91", "Zn 23 (5 O) 3.78 -16.8 -19.7 -20.1 -21.0 0.55", "In 7 (5 O) 3.87 100 84 83 89 0.46", "O 77 (In3Zn) 3.97 1.61 1.79 1.74 1.80 0.75"]}, "run_times": ["r²SCAN ground state, with core levels and field gradients, in VASP, 2 runs (153 atoms): 330 to 596 s each on 16 vCPUs (Intel Xeon).", "LAK ground state, with core levels and field gradients, in VASP (153 atoms): 566 s on 16 vCPUs (AMD EPYC).", "HSE06 ground state, with core levels and field gradients, in VASP (153 atoms): 2,509 s on 16 vCPUs (Intel Xeon)."]}